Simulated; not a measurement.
{"formula": "BaCu2O4", "space_group": "I4_1/a", "property": "Seebeck coefficient against doping and temperature", "of": {"carriers": "electrons"}, "method": {"name": "Boltzmann equation at a constant relaxation time, on HSE06's bands with spin–orbit coupling, as our own script fitted them to its levels and r²SCAN's", "program": "The DFT code and BoltzTraP2 26.3.1", "known_error": "In our only tests with gaps over 1 eV in r²SCAN, on three oxides and TiCoSb, whose gaps reach 2.2 eV, it fell short of all 14 measured coefficients, typically by a third."}, "notes": ["BoltzTraP2 interpolated the bands from 214 k-points that symmetry leaves distinct, and misses further points near the edges by about 2 meV.", "Each mass is that of one parabolic band with as many electrons and the same conductivity or Seebeck coefficient.", "The values without an axis are for grains of all orientations side by side.", "While one sign of carrier conducts, the coefficient depends on how the relaxation time changes with energy, and not on its length. The second set of values has scattering in proportion to the density of states, which in doped crystals missed measurements by more, nearly always falling short, and sometimes had the wrong sign.", "Doping only moves the Fermi level in the static crystal's bands, which is crude at 10²¹ per cm³. Phonon drag and polarons are left out, and whether the crystal can be so doped or so heated isn't calculated.", "The remaining notes are on the crystal's structure and ground state.", "In our tests on oxides and fluorides of Cu or Ag that is beyond divalent, the gap in r²SCAN was typically 45 to 65% narrower than HSE06's, which may itself be too wide."], "caution": "Some of these results are doubtful; see the notes after them.", "structure": {"origin_choice": 2, "cell": {"a": 6.27, "c": 9.456}, "sites": [["Ba", "4a", 0, 0.25, 0.125], ["Cu", "8d", 0, 0, 0.5], ["O", "16f", 0.1462, 0.0058, 0.6682]], "relaxed_in": "r²SCAN", "starting_structure": "a calculated one, made by putting other elements into a structure from the Materials Project or the Crystallography Open Database and relaxing it with the learned potential PET-OMat"}, "values": {"net_doping_per_cm3": [1e+18, 1e+19, 1e+20, 1e+21], "seebeck_coefficient_microvolt_per_K": {"300 K": [-819, -621, -422, -224], "600 K": [-861, -663, -464, -264], "900 K": [-884, -686, -488, -288]}, "seebeck_coefficient_with_scattering_by_density_of_states_microvolt_per_K": {"300 K": [-854, -656, -458, -271], "600 K": [-934, -735, -537, -338], "900 K": [-944, -746, -547, -346]}, "seebeck_coefficient_by_axis_microvolt_per_K": {"a": {"300 K": [-834, -636, -437, -237], "600 K": [-869, -671, -472, -272], "900 K": [-893, -695, -496, -297]}, "c": {"300 K": [-805, -607, -408, -211], "600 K": [-852, -654, -455, -256], "900 K": [-874, -675, -477, -277]}}, "conductivity_over_relaxation_time_1e18_per_ohm_m_s": {"300 K": [0.0026, 0.026, 0.25, 2.5], "600 K": [0.0023, 0.023, 0.23, 2.3], "900 K": [0.0023, 0.023, 0.23, 2.3]}, "conductivity_over_relaxation_time_by_axis_1e18_per_ohm_m_s": {"a": {"300 K": [0.0019, 0.019, 0.19, 1.9], "600 K": [0.0019, 0.019, 0.19, 1.9], "900 K": [0.0019, 0.019, 0.19, 2.0]}, "c": {"300 K": [0.0039, 0.039, 0.39, 3.7], "600 K": [0.0033, 0.033, 0.33, 3.2], "900 K": [0.0031, 0.031, 0.31, 3.1]}}, "fermi_level_above_the_conduction_band_bottom_eV": {"300 K": [-0.2, -0.14, -0.08, -0.01], "600 K": [-0.43, -0.31, -0.19, -0.06], "900 K": [-0.66, -0.48, -0.3, -0.12]}, "conductivity_mass_in_electron_masses": {"300 K": [11, 11, 11, 11], "600 K": [12, 12, 12, 12], "900 K": [12, 12, 12, 12]}, "seebeck_mass_in_electron_masses": {"300 K": [12, 12, 12, 12], "600 K": [8.6, 8.6, 8.6, 8.2], "900 K": [6.9, 6.9, 6.9, 6.6]}, "highest_power_factor_over_relaxation_time_1e10_W_per_m_K2_s": {"300 K": 13, "600 K": 16, "900 K": 19}, "doping_at_that_power_factor_per_cm3": {"300 K": 1e+21, "600 K": 1e+21, "900 K": 1e+21}, "seebeck_coefficient_at_that_power_factor_microvolt_per_K": {"300 K": -224, "600 K": -264, "900 K": -288}, "gap_of_these_bands_eV": 2.22}, "ground_state": {"method": "r²SCAN", "program": "dft", "energy_above_hull_meV_per_atom": 42, "magnetic_order": "none"}, "notes_on_the_results": {"notes": ["The electrons are so heavy that they may hop rather than move in bands, which the calculation assumes.", "The bands are r²SCAN's, corrected by a fit to HSE06's own levels at 60 k-points. Near the edges the fit misses a point that is left out of it by about 25 meV, on average.", "The bands have a gap of 2.22 eV, against a gap of 1.01 eV in r²SCAN with spin–orbit coupling.", "Within 0.3 eV of their bottom, the conduction bands have minima at Γ (one valley) and at the zone-boundary point k = (0.5, 0.5, 0) (2 valleys, 0.06 eV higher). Here k is in the reciprocal axes of the conventional cell. Near the valence band's top the fit misses one of HSE06's own levels by 136 meV. Valleys with a barrier of under 15 meV between them count as one.", "The highest power factor is sought among the dopings of 10¹⁷ to 10²¹ per cm³ that give the coefficient the carriers' own sign, and leave the Fermi level within 0.5 eV of the gap. At 300, 600 and 900 K it is still rising at one of those limits.", "The remaining notes are on the crystal's structure and ground state.", "The crystal lies 42 meV per atom above another structure of this formula, one from our own calculations in space group Cmmm."]}, "run_times": {"this_property": ["r²SCAN+SOC single point with band energies, 7 runs (14 atoms, 4×4×4 k-mesh): from 10 s (bands at 12 k-points) to 30 s (bands at 90 k-points) on 16 vCPUs (AMD EPYC), summing to 2.2 min.", "Gaussian-process model of a hybrid's correction to the bands, 5 runs: 2 to 5 s each on 4 vCPUs (AMD EPYC), summing to 20 s.", "HSE06+SOC single point with band energies, 5 runs (14 atoms, 3×3×3 k-mesh, light settings): from 68 s to 1.7 min (both of those: bands at 12 k-points) on 16 vCPUs (AMD EPYC), summing to 7.1 min.", "BoltzTraP2, band interpolation and Boltzmann transport (14 atoms, 14 bands, 214 irreducible k-points): 13 s on 4 vCPUs (AMD EPYC).", "BoltzTraP2, band interpolation and search for valleys (14 atoms, 14 bands, 214 irreducible k-points): 6 s on 4 vCPUs (AMD EPYC).", "Together these used 2.5 vCPU-hours."]}}